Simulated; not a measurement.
{"formula": "Ca2OsH6", "space_group": "Fm-3m", "property": "spin–orbit splittings at the band edges", "method": {"name": "r²SCAN with spin–orbit coupling", "program": "dft", "known_error": "In our tests on 11 semiconductors with no atom heavier than tellurium, r²SCAN's split-off energies were typically 5% under the measured ones (in Carrier and Wei, arXiv:cond-mat/0403409), while its gaps are usually too narrow, and its spin splittings have had only one test against measurement (Sakano et al., arXiv:1205.3005)."}, "notes": ["The bands, and so the gap, were made self-consistent with spin–orbit coupling, with no atom moved.", "The crystal has an inversion, which with time reversal keeps every level twofold, so no band's spins are split.", "The remaining notes are on the crystal's structure and ground state.", "The gap in r²SCAN is typically 20 to 30% too narrow, by our tests.", "With spin–orbit coupling a gap in r²SCAN is usually too narrow, so it needn't be nearer the real one than the gap without."], "values": {"r²SCAN_gap_without_the_coupling_eV": 3.1, "r²SCAN_gap_with_the_coupling_eV": 2.94, "valence_top_at": "X", "conduction_bottom_at": "X", "valence_split_off_energy_eV": 0.46, "valence_spin_splitting_meV": 0, "valence_spin_splitting_coefficient_α_eV_Å": 0, "conduction_spin_splitting_meV": 0, "conduction_spin_splitting_coefficient_α_eV_Å": 0}, "structure": {"cell": {"a": 7.212}, "sites": [["Ca", "8c", 0.25, 0.25, 0.25], ["Os", "4a", 0, 0, 0], ["H", "24e", 0.2375, 0, 0]], "relaxed_in": "r²SCAN", "starting_structure": "a calculated one from the Materials Project"}, "ground_state": {"method": "r²SCAN", "program": "dft", "energy_above_hull_meV_per_atom": 0, "magnetic_order": "none"}, "notes_on_the_results": {"notes": ["Without the coupling, the valence edge at W has three levels within 218 meV. With it, the second pair of levels there lies 469 meV lower than the first, and the third 536 meV lower. That fits one threefold level which the crystal field has split, with a split-off energy of 461 meV, though the levels' orbitals weren't examined. The coupling has the reverse of its sign in p orbitals, so papers often give this energy a minus sign.", "Without the coupling, the conduction edge isn't a threefold level that lies clear of the other bands, so it gets no split-off energy."]}, "run_times": {"this_property": ["r²SCAN+SOC single point with band energies (9 atoms, 5×5×5 k-mesh, with a search for the band edges over many further k-points): 4 s on 16 vCPUs (Intel Xeon)."]}}